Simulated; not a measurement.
{"formula": "K3NaNp2O6", "space_group": "C2/c", "property": "a calculation that gave no result", "of": {"calculation": "a calculation of effective masses"}, "method": {"name": "a calculation of effective masses, for the crystal as relaxed in r²SCAN", "program": "dft"}, "notes": ["The remaining notes are on the crystal's structure and ground state.", "A partly filled 5f shell has several states in r²SCAN, and a calculation can end in one that is up to 0.1 eV per atom above the lowest, with another gap and another ranking of the magnetic orders.", "The ground state's moments on neptunium are the spins alone, without the orbital moments that spin–orbit coupling brings. The real moments on neptunium, and their order, may be quite different, or they may vanish.", "r²SCAN puts the filled 5f levels of neptunium too high and the empty ones too low, so the real gap may be much wider than r²SCAN's, as it was by 1.5 to 2 eV in our tests of three dioxides.", "r²SCAN can choose the wrong magnetic order, or give one to a crystal that really has none."], "structure": {"cell": {"a": 6.101, "b": 10.565, "c": 12.528, "beta": 99.29}, "sites": [["K", "4c", 0.25, 0.25, 0], ["K", "8f", 0.2327, 0.0777, 0.4998], ["Na", "4e", 0, 0.9162, 0.25], ["Np", "4e", 0, 0.2503, 0.25], ["Np", "4e", 0, 0.5831, 0.25], ["O", "8f", 0.0973, 0.4164, 0.153], ["O", "8f", 0.1519, 0.1002, 0.1546], ["O", "8f", 0.1524, 0.2681, 0.6535]], "relaxed_in": "r²SCAN", "starting_structure": "a guess, made by putting other elements into another crystal's structure, and relaxing or resizing it with learned potentials"}, "ground_state": {"method": "r²SCAN", "program": "dft", "energy_above_hull_meV_per_atom": 0, "magnetic_order": "antiferromagnetic"}, "notes_on_the_results": {"notes": ["It was stopped before it finished."]}, "run_times": {"this_calculation": ["r²SCAN single point with band energies, 32 runs (96 atoms, 24 k-points, spin-polarised): from 21 min (bands at 2 k-points) to 61 min (bands at 71 k-points) on 32 vCPUs, summing to 21 h.", "BoltzTraP2, band interpolation and Boltzmann transport, 2 runs (96 atoms, 92 bands): 7 s (56 irreducible k-points) and 13 s (369 irreducible k-points) on 4 vCPUs.", "Together these used 687 vCPU-hours."]}}